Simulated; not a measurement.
{"formula": "Y5RuAg2", "space_group": "Pbam", "property": "Mössbauer parameters", "of": {"nucleus": "99Ru"}, "method": {"name": "r²SCAN", "program": "dft", "known_error": "In our tests its isomer shifts missed 11 measured ones by 0.06 mm/s on average, of a range of 1.9."}, "notes": ["The parameters are for atoms at rest. Velocities are for the γ ray of 89.4 keV. The coupling is eQVzz, for the excited level's tabulated quadrupole moment Q of +231 mb (Stone, IAEA, INDC(NDS)-0833, 2021).", "The isomer shift is against Ru metal, from the density at the nucleus by a straight line that is fitted to the measured shifts of 11 sites. Four of those are complex ions, which we calculated in salts of our own choice. We haven't compared this nucleus's calculated couplings with measured ones.", "Where the asymmetry is near 1, the signs and Vzz's axis say little."], "values": {"sites": {"Ru": {"isomer_shift_mm_per_s": 0.23, "quadrupole_coupling_mm_per_s": 1.11, "Vzz_1e21_V_per_m2": 14.4, "asymmetry": 0.97, "Vzz_axis": "towards a neighbouring Y"}}}, "structure": {"cell": {"a": 7.152, "b": 11.825, "c": 4.838}, "sites": [["Y", "2a", 0, 0, 0], ["Y", "4g", 0.1474, 0.296, 0], ["Y", "4h", 0.1778, 0.5866, 0.5], ["Ru", "2c", 0, 0.5, 0], ["Ag", "4h", 0.0806, 0.8428, 0.5]], "relaxed_in": "r²SCAN", "starting_structure": "a calculated one from the Alexandria database"}, "ground_state": {"method": "r²SCAN", "program": "dft", "energy_above_hull_meV_per_atom": 31, "magnetic_order": "none"}, "notes_on_the_results": {"notes": ["By Löwdin's projections, Ru's d orbitals hold 7.61 electrons, and dxy + dx²−y² − (dxz + dyz)/2 − dz² is +0.03, with z along the axis of Vzz. These counts move charge from anions to cations, so they compare only between sites with like neighbours, and to about 0.03 electron. A positive imbalance makes Vzz more positive, but uneven p orbitals, which aren't counted, often outweigh it."]}, "run_times": {"this_property": ["r²SCAN single point with electric field gradients, 2 runs (16 atoms): 10 s (210 k-points) and 63 s (504 k-points) on 16 vCPUs.", "r²SCAN single point (16 atoms, 210 k-points): 39 s on 16 vCPUs (Intel Xeon).", "Together these used 30 vCPU-minutes."]}}